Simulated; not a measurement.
{"material": "amorphous Tb₀.₇B₀.₃O₁.₅ on GaN", "family": "amorphous insulators on GaN and silicon carbide", "design": {"channel": "GaN", "host": "Tb", "guest": "B", "share": 0.3, "nitrogen": 0}, "what": "one periodic stack of amorphous Tb₀.₇B₀.₃O₁.₅ and GaN(0001), with two interfaces", "formula": "Ga120Tb31B13H18N120O75", "method": "Quenched from the melt with the learned potential PET-MAD, and partly relaxed in r²SCAN (our DFT code) with the channel's inner planes held. The barriers use this stack's line-up, HSE06 edges for the channel, and dielectric-dependent PBE0 edges for the vibrating glass. The channel is two mirrored halves, whose backs are capped with hydrogen and face each other across a gap.", "check_against_measurements": {"summary": "Barriers for holes were compared with 18 photoemission values from three groups, mostly of simple oxides on GaN. A change of insulator within one group's values was 0.63 eV off, against 1.03 eV for predicting no change, but among the metal oxides alone it was hardly better than predicting no change. Barriers for electrons failed the same check (1.6 eV off, no better than no change), and oxynitrides, the interface's own dipole and the other properties are unchecked.", "properties": {"barrier for holes": {"bar": "missed, with an error in a change of 0.63 eV, where 0.5 was allowed and predicting no change gives 1.03", "least_change_taken_as_resolved": "0.65 eV"}}, "failed": {"barrier for electrons": "an error in a change of 1.63 eV, against a bar of 0.50 and 1.60 for predicting no change"}}, "known_limit": "Against 12 measured cases on GaN and SiC, ten of this method's conduction edges were within about 0.8 eV, as often high as low. MgO's was about 3 eV too low, and that of an oxide of Al and Ti 1.5 eV too high. So a change in the barrier for electrons between insulators was no better than predicting none. Where our DFT code holds a lanthanide's 4f shell in the core, it uses pslibrary's PAW files with an added f projector. That projector was set by agreement with VASP, so a repeat in VASP isn't wholly independent.", "caveats": ["The learned potential treated Tb as Y. DFT has Tb with its 4f shell in the core, so the edges leave out any 4f levels.", "By our own rule, a cell is partly crystallised if its cations' strongest Bragg peak is over half a perfect crystal's. Glassy ones have 0.15 to 0.4 of it, and some lie between.", "The hybrid's gaps of these glasses can miss those of real films by about 2 eV either way. Silica's is 9.9 eV against a measured 8.9 (Afanas'ev and Stesmans, 2000), and MgO's barriers on GaN are 2.3 eV for holes and 0.1 for electrons, against a measured 1.2 and 2.8 (Supardan and colleagues, 2019)."], "quench_ps": 13.8, "partly_crystallised": false, "strongest_bragg_peak_of_the_cations": 0.168, "barriers_ev": {"electrons": 2.309, "holes": 0.874}, "r2scan_gap_at_one_k_point_ev": 2.244, "largest_force_left_ev_angstrom": 0.307, "structure_from_learned_potential": {"lattice_angstrom": [[9.567, 5.524, 0.0], [-9.567, 5.524, 0.0], [0.0, 0.0, 45.776]], "sites_fractional": [["Ga", 0.9992, 0.4975, 0.6124], ["Ga", 0.1638, 0.8334, 0.6123], ["Ga", 0.0095, 0.0037, 0.6115], ["Ga", 0.1809, 0.335, 0.6126], ["Ga", 0.3271, 0.6614, 0.6133], ["Ga", 0.3528, 0.1736, 0.6127], ["Ga", 0.502, 0.5061, 0.6089], ["Ga", 0.6752, 0.8325, 0.6096], ["Ga", 0.5016, 0.9981, 0.6163], ["Ga", 0.6439, 0.3175, 0.6139], ["Ga", 0.83, 0.6626, 0.6131], ["Ga", 0.835, 0.1664, 0.6179], ["N", 0.1639, 0.6678, 0.5987], ["N", 0.3347, 0.9966, 0.6], ["N", 0.1781, 0.1678, 0.5986], ["N", 0.3337, 0.5036, 0.5971], ["N", 0.5006, 0.8291, 0.6007], ["N", 0.5011, 0.3419, 0.5954], ["N", 0.6711, 0.6666, 0.5966], ["N", 0.8416, 0.0062, 0.5995], ["N", 0.6683, 0.1638, 0.6005], ["N", 0.8249, 0.49, 0.6017], ["N", 0.9961, 0.8298, 0.5986], ["N", 0.0058, 0.3307, 0.6014], ["Ga", 0.1666, 0.667, 0.5561], ["Ga", 0.334, 0.9997, 0.5568], ["Ga", 0.169, 0.1674, 0.5561], ["Ga", 0.3329, 0.5005, 0.5553], ["Ga", 0.4993, 0.8329, 0.557], ["Ga", 0.5002, 0.3339, 0.5545], ["Ga", 0.6674, 0.6664, 0.5548], ["Ga", 0.8352, 0.0024, 0.5565], ["Ga", 0.6672, 0.166, 0.5574], ["Ga", 0.8312, 0.4981, 0.5572], ["Ga", 0.9992, 0.8327, 0.556], ["Ga", 0.0003, 0.3318, 0.5574], ["N", 0.0, 0.5, 0.5422], ["N", 0.1667, 0.8333, 0.5422], ["N", 0.0, 0.0, 0.5422], ["N", 0.1667, 0.3333, 0.5422], ["N", 0.3333, 0.6667, 0.5422], ["N", 0.3333, 0.1667, 0.5422], ["N", 0.5, 0.5, 0.5422], ["N", 0.6667, 0.8333, 0.5422], ["N", 0.5, 0.0, 0.5422], ["N", 0.6667, 0.3333, 0.5422], ["N", 0.8333, 0.6667, 0.5422], ["N", 0.8333, 0.1667, 0.5422], ["Ga", 0.0, 0.5, 0.4995], ["Ga", 0.1667, 0.8333, 0.4995], ["Ga", 0.0, 0.0, 0.4995], ["Ga", 0.1667, 0.3333, 0.4995], ["Ga", 0.3333, 0.6667, 0.4995], ["Ga", 0.3333, 0.1667, 0.4995], ["Ga", 0.5, 0.5, 0.4995], ["Ga", 0.6667, 0.8333, 0.4995], ["Ga", 0.5, 0.0, 0.4995], ["Ga", 0.6667, 0.3333, 0.4995], ["Ga", 0.8333, 0.6667, 0.4995], ["Ga", 0.8333, 0.1667, 0.4995], ["N", 0.1667, 0.6667, 0.4855], ["N", 0.3333, 1.0, 0.4855], ["N", 0.1667, 0.1667, 0.4855], ["N", 0.3333, 0.5, 0.4855], ["N", 0.5, 0.8333, 0.4855], ["N", 0.5, 0.3333, 0.4855], ["N", 0.6667, 0.6667, 0.4855], ["N", 0.8333, 1.0, 0.4855], ["N", 0.6667, 0.1667, 0.4855], ["N", 0.8333, 0.5, 0.4855], ["N", 0.0, 0.8333, 0.4855], ["N", 1.0, 0.3333, 0.4855], ["Ga", 0.1667, 0.6667, 0.4427], ["Ga", 0.3333, 1.0, 0.4427], ["Ga", 0.1667, 0.1667, 0.4427], ["Ga", 0.3333, 0.5, 0.4427], ["Ga", 0.5, 0.8333, 0.4427], ["Ga", 0.5, 0.3333, 0.4427], ["Ga", 0.6667, 0.6667, 0.4427], ["Ga", 0.8333, 1.0, 0.4427], ["Ga", 0.6667, 0.1667, 0.4427], ["Ga", 0.8333, 0.5, 0.4427], ["Ga", 0.0, 0.8333, 0.4427], ["Ga", 1.0, 0.3333, 0.4427], ["N", 0.0, 0.5, 0.4287], ["N", 0.1667, 0.8333, 0.4287], ["N", 0.0, 0.0, 0.4287], ["N", 0.1667, 0.3333, 0.4287], ["N", 0.3333, 0.6667, 0.4287], ["N", 0.3333, 0.1667, 0.4287], ["N", 0.5, 0.5, 0.4287], ["N", 0.6667, 0.8333, 0.4287], ["N", 0.5, 0.0, 0.4287], ["N", 0.6667, 0.3333, 0.4287], ["N", 0.8333, 0.6667, 0.4287], ["N", 0.8333, 0.1667, 0.4287], ["Ga", 0.0, 0.5, 0.386], ["Ga", 0.1667, 0.8333, 0.386], ["Ga", 0.0, 0.0, 0.386], ["Ga", 0.1667, 0.3333, 0.386], ["Ga", 0.3333, 0.6667, 0.386], ["Ga", 0.3333, 0.1667, 0.386], ["Ga", 0.5, 0.5, 0.386], ["Ga", 0.6667, 0.8333, 0.386], ["Ga", 0.5, 0.0, 0.386], ["Ga", 0.6667, 0.3333, 0.386], ["Ga", 0.8333, 0.6667, 0.386], ["Ga", 0.8333, 0.1667, 0.386], ["N", 0.1667, 0.6667, 0.372], ["N", 0.3333, 1.0, 0.372], ["N", 0.1667, 0.1667, 0.372], ["N", 0.3333, 0.5, 0.372], ["N", 0.5, 0.8333, 0.372], ["N", 0.5, 0.3333, 0.372], ["N", 0.6667, 0.6667, 0.372], ["N", 0.8333, 1.0, 0.372], ["N", 0.6667, 0.1667, 0.372], ["N", 0.8333, 0.5, 0.372], ["N", 0.0, 0.8333, 0.372], ["N", 1.0, 0.3333, 0.372], ["H", 0.3333, 1.0, 0.3497], ["H", 0.1667, 0.1667, 0.3497], ["H", 0.3333, 0.5, 0.3497], ["H", 0.5, 0.8333, 0.3497], ["H", 0.6667, 0.6667, 0.3497], ["H", 0.6667, 0.1667, 0.3497], ["H", 0.8333, 0.5, 0.3497], ["H", 0.0, 0.8333, 0.3497], ["H", 1.0, 0.3333, 0.3497], ["Ga", 0.9986, 0.506, 0.0004], ["Ga", 0.1659, 0.8401, 0.0017], ["Ga", 0.0037, 0.0017, 0.9993], ["Ga", 0.1704, 0.3359, 0.001], ["Ga", 0.3357, 0.6733, 0.0014], ["Ga", 0.3346, 0.1752, 0.0037], ["Ga", 0.4963, 0.5023, 0.0027], ["Ga", 0.666, 0.8419, 0.9968], ["Ga", 0.4994, 0.0067, 0.9981], ["Ga", 0.6635, 0.3379, 0.9976], ["Ga", 0.8378, 0.6721, 0.9998], ["Ga", 0.8401, 0.1737, 0.9974], ["N", 0.1666, 0.6729, 0.0141], ["N", 0.3343, 0.0061, 0.0143], ["N", 0.1635, 0.168, 0.0151], ["N", 0.3319, 0.5048, 0.0155], ["N", 0.5022, 0.8419, 0.0136], ["N", 0.5035, 0.3391, 0.0157], ["N", 0.667, 0.6733, 0.0121], ["N", 0.8368, 0.0045, 0.012], ["N", 0.67, 0.172, 0.0117], ["N", 0.8302, 0.5014, 0.0138], ["N", 0.9991, 0.8373, 0.0152], ["N", 0.0042, 0.3398, 0.0134], ["Ga", 0.1665, 0.6671, 0.0568], ["Ga", 0.3342, 0.0004, 0.0569], ["Ga", 0.1654, 0.1663, 0.0574], ["Ga", 0.3329, 0.5005, 0.0575], ["Ga", 0.5012, 0.8351, 0.0562], ["Ga", 0.5018, 0.3343, 0.0576], ["Ga", 0.6674, 0.6686, 0.0559], ["Ga", 0.8337, 0.0006, 0.0555], ["Ga", 0.6674, 0.1676, 0.0553], ["Ga", 0.8323, 0.4996, 0.0564], ["Ga", 0.9996, 0.8339, 0.0572], ["Ga", 0.0002, 0.3338, 0.0563], ["N", 0.0, 0.5, 0.0707], ["N", 0.1667, 0.8333, 0.0707], ["N", 0.0, 0.0, 0.0707], ["N", 0.1667, 0.3333, 0.0707], ["N", 0.3333, 0.6667, 0.0707], ["N", 0.3333, 0.1667, 0.0707], ["N", 0.5, 0.5, 0.0707], ["N", 0.6667, 0.8333, 0.0707], ["N", 0.5, 0.0, 0.0707], ["N", 0.6667, 0.3333, 0.0707], ["N", 0.8333, 0.6667, 0.0707], ["N", 0.8333, 0.1667, 0.0707], ["Ga", 0.0, 0.5, 0.1135], ["Ga", 0.1667, 0.8333, 0.1135], ["Ga", 0.0, 0.0, 0.1135], ["Ga", 0.1667, 0.3333, 0.1135], ["Ga", 0.3333, 0.6667, 0.1135], ["Ga", 0.3333, 0.1667, 0.1135], ["Ga", 0.5, 0.5, 0.1135], ["Ga", 0.6667, 0.8333, 0.1135], ["Ga", 0.5, 0.0, 0.1135], ["Ga", 0.6667, 0.3333, 0.1135], ["Ga", 0.8333, 0.6667, 0.1135], ["Ga", 0.8333, 0.1667, 0.1135], ["N", 0.1667, 0.6667, 0.1275], ["N", 0.3333, 1.0, 0.1275], ["N", 0.1667, 0.1667, 0.1275], ["N", 0.3333, 0.5, 0.1275], ["N", 0.5, 0.8333, 0.1275], ["N", 0.5, 0.3333, 0.1275], ["N", 0.6667, 0.6667, 0.1275], ["N", 0.8333, 1.0, 0.1275], ["N", 0.6667, 0.1667, 0.1275], ["N", 0.8333, 0.5, 0.1275], ["N", 0.0, 0.8333, 0.1275], ["N", 1.0, 0.3333, 0.1275], ["Ga", 0.1667, 0.6667, 0.1702], ["Ga", 0.3333, 1.0, 0.1702], ["Ga", 0.1667, 0.1667, 0.1702], ["Ga", 0.3333, 0.5, 0.1702], ["Ga", 0.5, 0.8333, 0.1702], ["Ga", 0.5, 0.3333, 0.1702], ["Ga", 0.6667, 0.6667, 0.1702], ["Ga", 0.8333, 1.0, 0.1702], ["Ga", 0.6667, 0.1667, 0.1702], ["Ga", 0.8333, 0.5, 0.1702], ["Ga", 0.0, 0.8333, 0.1702], ["Ga", 1.0, 0.3333, 0.1702], ["N", 0.0, 0.5, 0.1842], ["N", 0.1667, 0.8333, 0.1842], ["N", 0.0, 0.0, 0.1842], ["N", 0.1667, 0.3333, 0.1842], ["N", 0.3333, 0.6667, 0.1842], ["N", 0.3333, 0.1667, 0.1842], ["N", 0.5, 0.5, 0.1842], ["N", 0.6667, 0.8333, 0.1842], ["N", 0.5, 0.0, 0.1842], ["N", 0.6667, 0.3333, 0.1842], ["N", 0.8333, 0.6667, 0.1842], ["N", 0.8333, 0.1667, 0.1842], ["Ga", 0.0, 0.5, 0.2269], ["Ga", 0.1667, 0.8333, 0.2269], ["Ga", 0.0, 0.0, 0.2269], ["Ga", 0.1667, 0.3333, 0.2269], ["Ga", 0.3333, 0.6667, 0.2269], ["Ga", 0.3333, 0.1667, 0.2269], ["Ga", 0.5, 0.5, 0.2269], ["Ga", 0.6667, 0.8333, 0.2269], ["Ga", 0.5, 0.0, 0.2269], ["Ga", 0.6667, 0.3333, 0.2269], ["Ga", 0.8333, 0.6667, 0.2269], ["Ga", 0.8333, 0.1667, 0.2269], ["N", 0.1667, 0.6667, 0.2409], ["N", 0.3333, 1.0, 0.2409], ["N", 0.1667, 0.1667, 0.2409], ["N", 0.3333, 0.5, 0.2409], ["N", 0.5, 0.8333, 0.2409], ["N", 0.5, 0.3333, 0.2409], ["N", 0.6667, 0.6667, 0.2409], ["N", 0.8333, 1.0, 0.2409], ["N", 0.6667, 0.1667, 0.2409], ["N", 0.8333, 0.5, 0.2409], ["N", 0.0, 0.8333, 0.2409], ["N", 1.0, 0.3333, 0.2409], ["H", 0.3333, 1.0, 0.2632], ["H", 0.1667, 0.1667, 0.2632], ["H", 0.3333, 0.5, 0.2632], ["H", 0.5, 0.8333, 0.2632], ["H", 0.6667, 0.6667, 0.2632], ["H", 0.6667, 0.1667, 0.2632], ["H", 0.8333, 0.5, 0.2632], ["H", 0.0, 0.8333, 0.2632], ["H", 1.0, 0.3333, 0.2632], ["O", 0.4579, 0.0725, 0.7545], ["Tb", 0.6246, 0.4823, 0.7109], ["Tb", 0.6633, 0.5686, 0.9369], ["O", 0.075, 0.0202, 0.6508], ["O", 0.7211, 0.8391, 0.7576], ["O", 0.7185, 0.0334, 0.7973], ["O", 0.4, 0.3752, 0.6905], ["O", 0.0084, 0.1688, 0.8025], ["O", 0.7099, 0.093, 0.911], ["O", 0.1308, 0.531, 0.6955], ["O", 0.8585, 0.6185, 0.7218], ["Tb", 0.1717, 0.1743, 0.8439], ["O", 0.8543, 0.6775, 0.96], ["Tb", 0.2323, 0.9646, 0.7453], ["O", 0.3196, 0.2888, 0.7514], ["O", 0.9784, 0.1198, 0.8822], ["O", 0.2127, 0.3433, 0.9602], ["O", 0.1554, 0.7476, 0.7306], ["O", 0.806, 0.1475, 0.8539], ["Tb", 0.0214, 0.6809, 0.9276], ["B", 0.3539, 0.4264, 0.7484], ["O", 0.0508, 0.9404, 0.8259], ["O", 0.1471, 0.8619, 0.9617], ["O", 0.0194, 0.5133, 0.6529], ["B", 0.3377, 0.3922, 0.8964], ["Tb", 0.8764, 0.5119, 0.7625], ["O", 0.5058, 0.9737, 0.6558], ["Tb", 0.1515, 0.5373, 0.8685], ["O", 0.4732, 0.0116, 0.9581], ["Tb", 0.0784, 0.2347, 0.7574], ["O", 0.5136, 0.4414, 0.8158], ["O", 0.6185, 0.2379, 0.8961], ["O", 0.1872, 0.9902, 0.9194], ["Tb", 0.5114, 0.1337, 0.6878], ["O", 0.4702, 0.9966, 0.8985], ["O", 0.1274, 0.8313, 0.6531], ["B", 0.7455, 0.7321, 0.6653], ["Tb", 0.551, 0.3035, 0.8519], ["O", 0.0043, 0.4522, 0.9058], ["O", 0.4018, 0.7727, 0.7706], ["O", 0.0281, 0.8841, 0.6933], ["O", 0.3656, 0.3317, 0.9204], ["O", 0.6949, 0.3386, 0.6964], ["O", 0.948, 0.5059, 0.8065], ["B", 0.1638, 0.9722, 0.8067], ["O", 0.2352, 0.72, 0.9077], ["O", 0.4211, 0.9115, 0.8384], ["O", 0.3037, 0.0784, 0.703], ["O", 0.8506, 0.7014, 0.7842], ["Tb", 0.4883, 0.2492, 0.7815], ["O", 0.3354, 0.2151, 0.9644], ["B", 0.0761, 0.9116, 0.6652], ["O", 0.9533, 0.7074, 0.8811], ["Tb", 0.8659, 0.9404, 0.7957], ["Tb", 0.1748, 0.4997, 0.9381], ["O", 0.8154, 0.6677, 0.6543], ["O", 0.0438, 0.3169, 0.8513], ["O", 0.8232, 0.1523, 0.6577], ["Tb", 0.5874, 0.9579, 0.7543], ["O", 0.3259, 0.1159, 0.8609], ["O", 0.0332, 0.0017, 0.9571], ["Tb", 0.3037, 0.6599, 0.7305], ["Tb", 0.9445, 0.6816, 0.8284], ["Tb", 0.8585, 0.2642, 0.8094], ["O", 0.586, 0.808, 0.8833], ["Tb", 0.6248, 0.9412, 0.8413], ["O", 0.141, 0.711, 0.8463], ["O", 0.9979, 0.5118, 0.96], ["O", 0.7734, 0.8055, 0.9113], ["O", 0.4931, 0.2169, 0.6431], ["O", 0.6626, 0.867, 0.9569], ["O", 0.1695, 0.8633, 0.7936], ["O", 0.2733, 0.6059, 0.652], ["O", 0.0358, 0.999, 0.7551], ["O", 0.756, 0.5214, 0.8576], ["Tb", 0.4242, 0.149, 0.9304], ["O", 0.5863, 0.5994, 0.8936], ["B", 0.3884, 0.4144, 0.6629], ["Tb", 0.8724, 0.272, 0.701], ["O", 0.6342, 0.2508, 0.8151], ["B", 0.831, 0.5818, 0.8825], ["B", 0.6051, 0.107, 0.8996], ["O", 0.6462, 0.3414, 0.9568], ["Tb", 0.4722, 0.8424, 0.9316], ["O", 0.4857, 0.8227, 0.7129], ["B", 0.1487, 0.5463, 0.6658], ["Tb", 0.4935, 0.5835, 0.8488], ["Tb", 0.8736, 0.8235, 0.7312], ["B", 0.3412, 0.3429, 0.9531], ["O", 0.4847, 0.5372, 0.7425], ["O", 0.7202, 0.8217, 0.6484], ["O", 0.2462, 0.455, 0.7522], ["Tb", 0.8128, 0.3266, 0.9303], ["O", 0.5011, 0.5156, 0.6489], ["Tb", 0.2705, 0.9032, 0.8727], ["O", 0.3641, 0.3633, 0.8686], ["O", 0.3368, 0.6765, 0.9615], ["O", 0.2538, 0.3313, 0.6505], ["Tb", 0.0228, 0.671, 0.6911], ["B", 0.6545, 0.7444, 0.8955], ["Tb", 0.6227, 0.6156, 0.7823], ["O", 0.6627, 0.7676, 0.8222], ["O", 0.2834, 0.4784, 0.8994], ["Tb", 0.64, 0.9221, 0.6805], ["O", 0.8768, 0.1947, 0.9577], ["O", 0.7092, 0.726, 0.6941], ["Tb", 0.8617, 0.0213, 0.9282], ["O", 0.025, 0.1996, 0.711], ["O", 0.6878, 0.0855, 0.7125], ["O", 0.2604, 0.1099, 0.8018], ["O", 0.6517, 0.4352, 0.7585], ["O", 0.796, 0.5184, 0.9097], ["B", 0.1251, 0.9589, 0.9463], ["Tb", 0.1862, 0.1787, 0.6899], ["Tb", 0.2862, 0.7477, 0.8094], ["O", 0.4657, 0.4728, 0.9626], ["O", 0.9117, 0.3265, 0.7557], ["O", 0.32, 0.599, 0.8354], ["B", 0.9402, 0.195, 0.8643]]}, "structure_after_r2scan": {"lattice_angstrom": [[9.567, 5.524, 0.0], [-9.567, 5.524, 0.0], [0.0, 0.0, 45.776]], "sites_fractional": [["Ga", 0.9952, 0.4929, 0.6106], ["Ga", 0.1603, 0.8267, 0.6118], ["Ga", 0.0073, 0.9989, 0.6109], ["Ga", 0.1769, 0.3291, 0.6132], ["Ga", 0.3219, 0.6556, 0.6142], ["Ga", 0.3497, 0.1699, 0.6129], ["Ga", 0.4979, 0.5003, 0.6106], ["Ga", 0.6727, 0.8296, 0.6091], ["Ga", 0.4983, 0.9947, 0.6163], ["Ga", 0.6417, 0.3145, 0.6138], ["Ga", 0.8261, 0.6586, 0.6127], ["Ga", 0.8322, 0.1623, 0.6183], ["N", 0.1625, 0.6632, 0.5982], ["N", 0.3313, 0.9929, 0.6], ["N", 0.1755, 0.1641, 0.5985], ["N", 0.3309, 0.4991, 0.598], ["N", 0.4968, 0.8246, 0.6011], ["N", 0.4981, 0.3386, 0.5956], ["N", 0.6656, 0.6609, 0.5969], ["N", 0.8398, 0.003, 0.5992], ["N", 0.6657, 0.1606, 0.6005], ["N", 0.8218, 0.4874, 0.6009], ["N", 0.9929, 0.8249, 0.5982], ["N", 0.0031, 0.3259, 0.6011], ["Ga", 0.167, 0.6668, 0.5559], ["Ga", 0.3337, 0.9995, 0.5569], ["Ga", 0.1689, 0.1672, 0.5561], ["Ga", 0.3328, 0.5001, 0.5559], ["Ga", 0.4984, 0.8322, 0.5572], ["Ga", 0.5, 0.3341, 0.5546], ["Ga", 0.6665, 0.6652, 0.5551], ["Ga", 0.8351, 0.0024, 0.5565], ["Ga", 0.6671, 0.1657, 0.5575], ["Ga", 0.8304, 0.4977, 0.557], ["Ga", 0.9988, 0.8321, 0.5558], ["Ga", 0.0001, 0.3306, 0.5574], ["N", 0.0, 0.5, 0.5422], ["N", 0.1667, 0.8333, 0.5422], ["N", 0.0, 0.0, 0.5422], ["N", 0.1667, 0.3333, 0.5422], ["N", 0.3333, 0.6667, 0.5422], ["N", 0.3333, 0.1667, 0.5422], ["N", 0.5, 0.5, 0.5422], ["N", 0.6667, 0.8333, 0.5422], ["N", 0.5, 0.0, 0.5422], ["N", 0.6667, 0.3333, 0.5422], ["N", 0.8333, 0.6667, 0.5422], ["N", 0.8333, 0.1667, 0.5422], ["Ga", 0.0, 0.5, 0.4995], ["Ga", 0.1667, 0.8333, 0.4995], ["Ga", 0.0, 0.0, 0.4995], ["Ga", 0.1667, 0.3333, 0.4995], ["Ga", 0.3333, 0.6667, 0.4995], ["Ga", 0.3333, 0.1667, 0.4995], ["Ga", 0.5, 0.5, 0.4995], ["Ga", 0.6667, 0.8333, 0.4995], ["Ga", 0.5, 0.0, 0.4995], ["Ga", 0.6667, 0.3333, 0.4995], ["Ga", 0.8333, 0.6667, 0.4995], ["Ga", 0.8333, 0.1667, 0.4995], ["N", 0.1667, 0.6667, 0.4855], ["N", 0.3333, 1.0, 0.4855], ["N", 0.1667, 0.1667, 0.4855], ["N", 0.3333, 0.5, 0.4855], ["N", 0.5, 0.8333, 0.4855], ["N", 0.5, 0.3333, 0.4855], ["N", 0.6667, 0.6667, 0.4855], ["N", 0.8333, 1.0, 0.4855], ["N", 0.6667, 0.1667, 0.4855], ["N", 0.8333, 0.5, 0.4855], ["N", 0.0, 0.8333, 0.4855], ["N", 1.0, 0.3333, 0.4855], ["Ga", 0.1667, 0.6667, 0.4427], ["Ga", 0.3333, 1.0, 0.4427], ["Ga", 0.1667, 0.1667, 0.4427], ["Ga", 0.3333, 0.5, 0.4427], ["Ga", 0.5, 0.8333, 0.4427], ["Ga", 0.5, 0.3333, 0.4427], ["Ga", 0.6667, 0.6667, 0.4427], ["Ga", 0.8333, 1.0, 0.4427], ["Ga", 0.6667, 0.1667, 0.4427], ["Ga", 0.8333, 0.5, 0.4427], ["Ga", 0.0, 0.8333, 0.4427], ["Ga", 1.0, 0.3333, 0.4427], ["N", 0.0, 0.5, 0.4287], ["N", 0.1667, 0.8333, 0.4287], ["N", 0.0, 0.0, 0.4287], ["N", 0.1667, 0.3333, 0.4287], ["N", 0.3333, 0.6667, 0.4287], ["N", 0.3333, 0.1667, 0.4287], ["N", 0.5, 0.5, 0.4287], ["N", 0.6667, 0.8333, 0.4287], ["N", 0.5, 0.0, 0.4287], ["N", 0.6667, 0.3333, 0.4287], ["N", 0.8333, 0.6667, 0.4287], ["N", 0.8333, 0.1667, 0.4287], ["Ga", 0.0, 0.5, 0.386], ["Ga", 0.1667, 0.8333, 0.386], ["Ga", 0.0, 0.0, 0.386], ["Ga", 0.1667, 0.3333, 0.386], ["Ga", 0.3333, 0.6667, 0.386], ["Ga", 0.3333, 0.1667, 0.386], ["Ga", 0.5, 0.5, 0.386], ["Ga", 0.6667, 0.8333, 0.386], ["Ga", 0.5, 0.0, 0.386], ["Ga", 0.6667, 0.3333, 0.386], ["Ga", 0.8333, 0.6667, 0.386], ["Ga", 0.8333, 0.1667, 0.386], ["N", 0.1667, 0.6667, 0.372], ["N", 0.3333, 1.0, 0.372], ["N", 0.1667, 0.1667, 0.372], ["N", 0.3333, 0.5, 0.372], ["N", 0.5, 0.8333, 0.372], ["N", 0.5, 0.3333, 0.372], ["N", 0.6667, 0.6667, 0.372], ["N", 0.8333, 1.0, 0.372], ["N", 0.6667, 0.1667, 0.372], ["N", 0.8333, 0.5, 0.372], ["N", 0.0, 0.8333, 0.372], ["N", 1.0, 0.3333, 0.372], ["H", 0.3333, 1.0, 0.3497], ["H", 0.1667, 0.1667, 0.3497], ["H", 0.3333, 0.5, 0.3497], ["H", 0.5, 0.8333, 0.3497], ["H", 0.6667, 0.6667, 0.3497], ["H", 0.6667, 0.1667, 0.3497], ["H", 0.8333, 0.5, 0.3497], ["H", 0.0, 0.8333, 0.3497], ["H", 1.0, 0.3333, 0.3497], ["Ga", 0.0016, 0.5058, 0.9991], ["Ga", 0.1671, 0.8414, 0.0035], ["Ga", 0.0007, 0.0018, 0.003], ["Ga", 0.1712, 0.3341, 0.0003], ["Ga", 0.3368, 0.672, 0.001], ["Ga", 0.336, 0.1729, 0.0023], ["Ga", 0.4963, 0.5, 0.0016], ["Ga", 0.6665, 0.8412, 0.9982], ["Ga", 0.4981, 0.0058, 0.9963], ["Ga", 0.6681, 0.3394, 0.9982], ["Ga", 0.8387, 0.6717, 0.0001], ["Ga", 0.8394, 0.1711, 0.9979], ["N", 0.1681, 0.6726, 0.0138], ["N", 0.3372, 0.0069, 0.0145], ["N", 0.1672, 0.169, 0.0153], ["N", 0.3329, 0.5033, 0.015], ["N", 0.5015, 0.8418, 0.0134], ["N", 0.5039, 0.3377, 0.0152], ["N", 0.6665, 0.6708, 0.0121], ["N", 0.8344, 0.0038, 0.0139], ["N", 0.669, 0.1701, 0.0114], ["N", 0.8354, 0.503, 0.014], ["N", 0.9984, 0.8358, 0.0163], ["N", 0.0057, 0.3394, 0.0129], ["Ga", 0.1664, 0.6665, 0.0566], ["Ga", 0.3353, 0.0013, 0.0569], ["Ga", 0.1668, 0.1673, 0.0575], ["Ga", 0.333, 0.5003, 0.0571], ["Ga", 0.5007, 0.8354, 0.056], ["Ga", 0.5016, 0.3341, 0.0571], ["Ga", 0.667, 0.6679, 0.0558], ["Ga", 0.8327, 0.0006, 0.0564], ["Ga", 0.6666, 0.1668, 0.0551], ["Ga", 0.8334, 0.4999, 0.0563], ["Ga", 0.9991, 0.8331, 0.0579], ["Ga", 0.0007, 0.334, 0.056], ["N", 0.0, 0.5, 0.0707], ["N", 0.1667, 0.8333, 0.0707], ["N", 0.0, 0.0, 0.0707], ["N", 0.1667, 0.3333, 0.0707], ["N", 0.3333, 0.6667, 0.0707], ["N", 0.3333, 0.1667, 0.0707], ["N", 0.5, 0.5, 0.0707], ["N", 0.6667, 0.8333, 0.0707], ["N", 0.5, 0.0, 0.0707], ["N", 0.6667, 0.3333, 0.0707], ["N", 0.8333, 0.6667, 0.0707], ["N", 0.8333, 0.1667, 0.0707], ["Ga", 0.0, 0.5, 0.1135], ["Ga", 0.1667, 0.8333, 0.1135], ["Ga", 0.0, 0.0, 0.1135], ["Ga", 0.1667, 0.3333, 0.1135], ["Ga", 0.3333, 0.6667, 0.1135], ["Ga", 0.3333, 0.1667, 0.1135], ["Ga", 0.5, 0.5, 0.1135], ["Ga", 0.6667, 0.8333, 0.1135], ["Ga", 0.5, 0.0, 0.1135], ["Ga", 0.6667, 0.3333, 0.1135], ["Ga", 0.8333, 0.6667, 0.1135], ["Ga", 0.8333, 0.1667, 0.1135], ["N", 0.1667, 0.6667, 0.1275], ["N", 0.3333, 1.0, 0.1275], ["N", 0.1667, 0.1667, 0.1275], ["N", 0.3333, 0.5, 0.1275], ["N", 0.5, 0.8333, 0.1275], ["N", 0.5, 0.3333, 0.1275], ["N", 0.6667, 0.6667, 0.1275], ["N", 0.8333, 1.0, 0.1275], ["N", 0.6667, 0.1667, 0.1275], ["N", 0.8333, 0.5, 0.1275], ["N", 0.0, 0.8333, 0.1275], ["N", 1.0, 0.3333, 0.1275], ["Ga", 0.1667, 0.6667, 0.1702], ["Ga", 0.3333, 1.0, 0.1702], ["Ga", 0.1667, 0.1667, 0.1702], ["Ga", 0.3333, 0.5, 0.1702], ["Ga", 0.5, 0.8333, 0.1702], ["Ga", 0.5, 0.3333, 0.1702], ["Ga", 0.6667, 0.6667, 0.1702], ["Ga", 0.8333, 1.0, 0.1702], ["Ga", 0.6667, 0.1667, 0.1702], ["Ga", 0.8333, 0.5, 0.1702], ["Ga", 0.0, 0.8333, 0.1702], ["Ga", 1.0, 0.3333, 0.1702], ["N", 0.0, 0.5, 0.1842], ["N", 0.1667, 0.8333, 0.1842], ["N", 0.0, 0.0, 0.1842], ["N", 0.1667, 0.3333, 0.1842], ["N", 0.3333, 0.6667, 0.1842], ["N", 0.3333, 0.1667, 0.1842], ["N", 0.5, 0.5, 0.1842], ["N", 0.6667, 0.8333, 0.1842], ["N", 0.5, 0.0, 0.1842], ["N", 0.6667, 0.3333, 0.1842], ["N", 0.8333, 0.6667, 0.1842], ["N", 0.8333, 0.1667, 0.1842], ["Ga", 0.0, 0.5, 0.2269], ["Ga", 0.1667, 0.8333, 0.2269], ["Ga", 0.0, 0.0, 0.2269], ["Ga", 0.1667, 0.3333, 0.2269], ["Ga", 0.3333, 0.6667, 0.2269], ["Ga", 0.3333, 0.1667, 0.2269], ["Ga", 0.5, 0.5, 0.2269], ["Ga", 0.6667, 0.8333, 0.2269], ["Ga", 0.5, 0.0, 0.2269], ["Ga", 0.6667, 0.3333, 0.2269], ["Ga", 0.8333, 0.6667, 0.2269], ["Ga", 0.8333, 0.1667, 0.2269], ["N", 0.1667, 0.6667, 0.2409], ["N", 0.3333, 1.0, 0.2409], ["N", 0.1667, 0.1667, 0.2409], ["N", 0.3333, 0.5, 0.2409], ["N", 0.5, 0.8333, 0.2409], ["N", 0.5, 0.3333, 0.2409], ["N", 0.6667, 0.6667, 0.2409], ["N", 0.8333, 1.0, 0.2409], ["N", 0.6667, 0.1667, 0.2409], ["N", 0.8333, 0.5, 0.2409], ["N", 0.0, 0.8333, 0.2409], ["N", 1.0, 0.3333, 0.2409], ["H", 0.3333, 1.0, 0.2632], ["H", 0.1667, 0.1667, 0.2632], ["H", 0.3333, 0.5, 0.2632], ["H", 0.5, 0.8333, 0.2632], ["H", 0.6667, 0.6667, 0.2632], ["H", 0.6667, 0.1667, 0.2632], ["H", 0.8333, 0.5, 0.2632], ["H", 0.0, 0.8333, 0.2632], ["H", 1.0, 0.3333, 0.2632], ["O", 0.4572, 0.0694, 0.7564], ["Tb", 0.6115, 0.4824, 0.7109], ["Tb", 0.6695, 0.5463, 0.9364], ["O", 0.0806, 0.0068, 0.6492], ["O", 0.7188, 0.839, 0.7574], ["O", 0.6802, 0.0072, 0.7977], ["O", 0.3838, 0.3514, 0.6919], ["O", 0.9646, 0.1447, 0.795], ["O", 0.7066, 0.0795, 0.9111], ["O", 0.0985, 0.4865, 0.6934], ["O", 0.8353, 0.6239, 0.7218], ["Tb", 0.16, 0.124, 0.8549], ["O", 0.858, 0.6805, 0.9603], ["Tb", 0.2353, 0.9177, 0.7456], ["O", 0.3382, 0.3066, 0.7595], ["O", 0.9458, 0.0674, 0.8812], ["O", 0.2156, 0.3382, 0.9596], ["O", 0.1067, 0.6921, 0.7283], ["O", 0.8038, 0.1309, 0.8505], ["Tb", 0.0309, 0.6983, 0.9295], ["B", 0.3504, 0.4317, 0.7511], ["O", 0.0337, 0.9254, 0.8261], ["O", 0.1516, 0.8757, 0.9642], ["O", 0.0057, 0.5036, 0.6506], ["B", 0.342, 0.3785, 0.8942], ["Tb", 0.8746, 0.51, 0.7579], ["O", 0.4997, 0.9713, 0.6558], ["Tb", 0.1261, 0.4793, 0.8644], ["O", 0.4646, 0.0027, 0.9557], ["Tb", 0.0973, 0.2027, 0.7588], ["O", 0.5382, 0.4476, 0.8189], ["O", 0.6026, 0.2178, 0.8982], ["O", 0.1246, 0.9595, 0.9212], ["Tb", 0.5165, 0.1387, 0.6879], ["O", 0.4791, 0.971, 0.8922], ["O", 0.1147, 0.8059, 0.6521], ["B", 0.7398, 0.7292, 0.6649], ["Tb", 0.5828, 0.3308, 0.8548], ["O", 0.0043, 0.399, 0.9041], ["O", 0.3441, 0.7769, 0.7628], ["O", 0.019, 0.8683, 0.6911], ["O", 0.3588, 0.3168, 0.9191], ["O", 0.7073, 0.3544, 0.6964], ["O", 0.9729, 0.5168, 0.8], ["B", 0.1549, 0.961, 0.809], ["O", 0.2303, 0.7072, 0.9091], ["O", 0.3909, 0.8527, 0.8341], ["O", 0.3029, 0.0577, 0.7044], ["O", 0.8462, 0.7018, 0.7842], ["Tb", 0.4792, 0.2369, 0.784], ["O", 0.3355, 0.2035, 0.9625], ["B", 0.0707, 0.8922, 0.6636], ["O", 0.9705, 0.7135, 0.881], ["Tb", 0.8353, 0.9196, 0.7982], ["Tb", 0.1814, 0.4962, 0.9353], ["O", 0.8045, 0.6576, 0.6542], ["O", 0.0513, 0.2631, 0.8508], ["O", 0.8189, 0.1453, 0.6581], ["Tb", 0.5658, 0.9405, 0.7531], ["O", 0.2951, 0.0627, 0.876], ["O", 0.0139, 0.997, 0.962], ["Tb", 0.2802, 0.6331, 0.7249], ["Tb", 0.9482, 0.6744, 0.8257], ["Tb", 0.8308, 0.2393, 0.8022], ["O", 0.5702, 0.7655, 0.8814], ["Tb", 0.6033, 0.924, 0.8428], ["O", 0.123, 0.6618, 0.8456], ["O", 0.0098, 0.514, 0.9583], ["O", 0.7476, 0.7749, 0.9138], ["O", 0.4924, 0.2167, 0.6433], ["O", 0.6651, 0.8712, 0.9587], ["O", 0.1624, 0.8524, 0.7964], ["O", 0.2585, 0.5939, 0.653], ["O", 0.0733, 0.9889, 0.7524], ["O", 0.8031, 0.5025, 0.8573], ["Tb", 0.3713, 0.1044, 0.9236], ["O", 0.6024, 0.5678, 0.8883], ["B", 0.3742, 0.3943, 0.6643], ["Tb", 0.8713, 0.2561, 0.704], ["O", 0.6282, 0.242, 0.8181], ["B", 0.8637, 0.5783, 0.8823], ["B", 0.6013, 0.0915, 0.8991], ["O", 0.6733, 0.3606, 0.9583], ["Tb", 0.4823, 0.838, 0.9321], ["O", 0.473, 0.8031, 0.7117], ["B", 0.1277, 0.5248, 0.6646], ["Tb", 0.472, 0.5669, 0.8482], ["Tb", 0.8788, 0.8345, 0.7308], ["B", 0.3417, 0.3327, 0.9523], ["O", 0.4744, 0.5464, 0.7429], ["O", 0.7219, 0.8214, 0.6475], ["O", 0.23, 0.4402, 0.7509], ["Tb", 0.8141, 0.3128, 0.9305], ["O", 0.4892, 0.4986, 0.651], ["Tb", 0.2628, 0.8494, 0.8707], ["O", 0.3647, 0.3352, 0.8675], ["O", 0.3431, 0.6711, 0.9611], ["O", 0.2411, 0.314, 0.6515], ["Tb", 0.9749, 0.6336, 0.6877], ["B", 0.6461, 0.7091, 0.8938], ["Tb", 0.6195, 0.6012, 0.7821], ["O", 0.6392, 0.7524, 0.8218], ["O", 0.2989, 0.4753, 0.8944], ["Tb", 0.6305, 0.9124, 0.6799], ["O", 0.8724, 0.1827, 0.9585], ["O", 0.7005, 0.7254, 0.6933], ["Tb", 0.8542, 0.0032, 0.9292], ["O", 0.0062, 0.1565, 0.7143], ["O", 0.667, 0.0744, 0.7119], ["O", 0.2577, 0.0994, 0.8099], ["O", 0.6416, 0.4283, 0.7589], ["O", 0.8231, 0.5165, 0.9095], ["B", 0.0975, 0.9505, 0.9502], ["Tb", 0.1737, 0.1453, 0.6903], ["Tb", 0.2412, 0.6857, 0.8045], ["O", 0.4677, 0.4626, 0.9612], ["O", 0.8682, 0.3072, 0.7532], ["O", 0.2864, 0.5418, 0.8286], ["B", 0.9279, 0.1539, 0.862]]}, "definitions": "The barrier for holes is the channel's valence edge less the insulator's, and that for electrons is the insulator's conduction edge less the channel's. By our own rule, the glass's valence edge passes over one filled level for every 20 anions, which in oxides usually puts it 0.2 to 0.7 eV under the highest, and with nitrogen can put it further. Its conduction edge passes over up to as many empty levels that are spread over fewer than ten atoms.", "run_times": ["r²SCAN and HSE06 on the channel's crystal in our DFT code (4 atoms): 11 s on 16 vCPUs (Intel Xeon).", "melt, quench and vibrations of the glass with PET-MAD, 6 runs (100 atoms): 920 to 1,463 s each on 4 vCPUs (AMD EPYC, Intel Xeon).", "r²SCAN relaxation of the glass in our DFT code, 6 runs (100 atoms): 214 to 857 s each on 16 vCPUs (Intel Xeon).", "levels of the glass in our DFT code, once with HSE06 and twice with dielectric-dependent PBE0, 6 runs (100 atoms): 254 to 576 s each on 16 vCPUs (Intel Xeon).", "melt and quench of the insulator on the channel with PET-MAD, 10 runs (287 atoms): 824 to 1,952 s each on 16 vCPUs (AMD EPYC, Intel Xeon).", "r²SCAN relaxation of the stack in our DFT code, 10 runs (377 atoms): 427 to 1,241 s each on 16 vCPUs (Intel Xeon)."]}